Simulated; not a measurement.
{"formula": "FrTlO", "space_group": "C2/m", "property": "spin–orbit splittings at the band edges", "method": {"name": "r²SCAN with spin–orbit coupling", "program": "dft", "known_error": "In our tests on 11 semiconductors with no atom heavier than tellurium, r²SCAN's split-off energies were typically 5% under the measured ones (in Carrier and Wei, arXiv:cond-mat/0403409), while its gaps are usually too narrow, and its spin splittings have had only one test against measurement (Sakano et al., arXiv:1205.3005)."}, "notes": ["The bands, and so the gap, were made self-consistent with spin–orbit coupling, with no atom moved.", "The crystal has an inversion, which with time reversal keeps every level twofold, so no band's spins are split.", "Coordinates of k are in the reciprocal axes of the conventional cell.", "The remaining notes are on the crystal's structure and ground state.", "Nearly all the compounds of Fr from which the hull is built are copies of like elements' compounds, so a missing competing phase is likelier than usual.", "The gap in r²SCAN+rVV10 is typically 20 to 30% too narrow, by our tests."], "values": {"r²SCAN_gap_without_the_coupling_eV": 1.57, "r²SCAN_gap_with_the_coupling_eV": 1.55, "valence_top_at": "near k = (0.01, 0.33, −0.5)", "conduction_bottom_at": "near k = (0.72, 0, −0.54)", "valence_spin_splitting_meV": 0, "valence_spin_splitting_coefficient_α_eV_Å": 0, "conduction_spin_splitting_meV": 0, "conduction_spin_splitting_coefficient_α_eV_Å": 0}, "structure": {"cell": {"a": 14.253, "b": 3.815, "c": 6.603, "beta": 106.29}, "sites": [["Fr", "4i", 0.1185, 0, 0.3405], ["Tl", "4i", 0.3496, 0, 0.14], ["O", "4i", 0.2471, 0, 0.7976]], "relaxed_in": "r²SCAN+rVV10", "starting_structure": "a guess, made by putting other elements into another crystal's structure, with its cell estimated from like compounds, by learned potentials and a fit to DFT's volumes"}, "ground_state": {"method": "r²SCAN+rVV10", "program": "dft", "energy_above_hull_meV_per_atom": 0, "magnetic_order": "none"}, "notes_on_the_results": {"notes": ["Without the coupling, neither edge is a threefold level that lies clear of the other bands, so no split-off energy is given."]}, "run_times": {"this_property": ["r²SCAN single point, 2 runs (6 atoms): 12 s (72 k-points) and 20 s (240 k-points) on 4 vCPUs (Intel Xeon).", "r²SCAN single point with band energies, 4 runs (6 atoms, 72 k-points): from 13 s (bands at 22 k-points) to 29 s (bands at 116 k-points) on 4 vCPUs (Intel Xeon), summing to 86 s.", "r²SCAN+SOC single point with band energies (6 atoms, 72 k-points, with a search for the band edges over many further k-points): 74 s on 16 vCPUs (AMD EPYC).", "Together these used 28 vCPU-minutes."]}}